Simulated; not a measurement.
{"formula": "C13H11Cl2NO2S", "space_group": "P-1", "property": "Bader charges", "method": {"name": "r²SCAN+rVV10, with Bader's analysis of the density", "program": "our DFT code", "known_error": "In our tests on over 100 crystals, our DFT code's and VASP's mean charges of an element differed by 0.01 e in the median, and by about 0.3 e at most, in perchlorates, where our DFT code's match a calculation with all the electrons."}, "notes": ["Sites are numbered by element in the order of the structure's list, and are given only where an element's atoms differ by 0.05 e or more.", "A Bader charge is not an oxidation state: in a salt it's usually smaller, and in an alloy it also counts how the atoms share the space.", "Our own script averages the atoms' charges, and gives any maximum of the density on a bond between two like atoms of a non-metal or metalloid to those atoms.", "The remaining notes are on the crystal's structure and ground state.", "In a crystal of molecules, the gap in r²SCAN+rVV10 was typically 35 to 45% narrower than by G₀W₀ in our tests."], "structure": {"cell": {"a": 8.004, "b": 7.899, "c": 10.635, "alpha": 94.51, "beta": 97.1, "gamma": 106.05}, "sites": [["C", "2i", 0.0503, 0.2869, 0.048], ["C", "2i", 0.0639, 0.4537, 0.2469], ["C", "2i", 0.1173, 0.5725, 0.7777], ["C", "2i", 0.13, 0.7408, 0.9769], ["C", "2i", 0.1501, 0.3852, 0.1594], ["C", "2i", 0.2188, 0.6708, 0.8912], ["C", "2i", 0.2581, 0.0948, 0.3566], ["C", "2i", 0.2682, 0.9278, 0.313], ["C", "2i", 0.4169, 0.9618, 0.6531], ["C", "2i", 0.4129, 0.7028, 0.9278], ["C", "2i", 0.4254, 0.7937, 0.6079], ["C", "2i", 0.4104, 0.2325, 0.3972], ["C", "2i", 0.431, 0.8984, 0.3088], ["H", "2i", 0.1386, 0.5268, 0.336], ["H", "2i", 0.1321, 0.1178, 0.3627], ["H", "2i", 0.1636, 0.6875, 0.5289], ["H", "2i", 0.1487, 0.8197, 0.284], ["H", "2i", 0.2036, 0.819, 0.0647], ["H", "2i", 0.2909, 0.4061, 0.1786], ["H", "2i", 0.4045, 0.3619, 0.4346], ["H", "2i", 0.4437, 0.5778, 0.9368], ["H", "2i", 0.4426, 0.7688, 0.2772], ["H", "2i", 0.4582, 0.7866, 0.0189], ["H", "2i", 0.4884, 0.7672, 0.8572], ["O", "2i", 0.074, 0.3535, 0.5724], ["O", "2i", 0.3697, 0.4491, 0.706], ["N", "2i", 0.2717, 0.6512, 0.5643], ["S", "2i", 0.2123, 0.4881, 0.6541], ["Cl", "2i", 0.1501, 0.1952, 0.9363], ["Cl", "2i", 0.2142, 0.9966, 0.6611]], "relaxed_in": "r²SCAN+rVV10", "starting_structure": "a measured one from the Crystallography Open Database"}, "values": {"mean_charges_e": {"C": 0.02, "H": 0.11, "O": -1.38, "N": -1.39, "S": 3.12, "Cl": -0.23}, "charges_of_unlike_sites_e": {"C1": 0.04, "C2": -0.02, "C3": -0.2, "C4": 0.03, "C5": 0.02, "C6": 0.02, "C7": -0.01, "C8": -0.04, "C9": 0.05, "C10": 0.0, "C11": 0.4, "C12": 0.0, "C13": 0.0, "H1": 0.1, "H2": 0.08, "H3": 0.48, "H4": 0.07, "H5": 0.08, "H6": 0.1, "H7": 0.08, "H8": 0.05, "H9": 0.09, "H10": 0.03, "H11": 0.05}, "mean_basin_volumes_Å3": {"C": 10.4, "H": 6.1, "O": 17.6, "N": 13.2, "S": 5.8, "Cl": 29.3}}, "ground_state": {"method": "r²SCAN+rVV10", "program": "our DFT code", "energy_above_hull_meV_per_atom": 275, "magnetic_order": "none"}, "notes_on_the_results": {"notes": ["The remaining notes are on the crystal's structure and ground state.", "Its volume ends 6% smaller than in the measured structure from which it began. The calculation leaves out thermal and zero-point expansion."]}, "run_times": {"this_property": ["Our DFT code, r²SCAN+rVV10 single point with Bader charges (60 atoms, 64 k-points): 26 s on 16 vCPUs (AMD EPYC)."]}}